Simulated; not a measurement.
{"formula": "ScHf2Ir3", "space_group": "P4/mmm", "property": "electric field gradients and quadrupole couplings", "method": {"name": "r²SCAN", "program": "dft", "known_error": "These runs use's own PAW data, which differ from the ground state's."}, "notes": ["The gradients are for atoms at rest. Vzz is the tensor's principal value of largest size. A coupling is the size of eQVzz/h, for the isotope's tabulated quadrupole moment Q (Stone, IAEA, INDC(NDS)-0833, 2021). A site's number counts its element's sites in the structure's order.", "Spin–orbit coupling is left out, which can move the gradients at and beside Hf and Ir. In our tests it moved some heavy elements' by next to nothing, and Bi's in Bi₂Se₃ by over half."], "caution": "Some of these results are doubtful; see the notes after them.", "values": {"sites": {"Sc": {"Vzz_1e21_V_per_m2": -0.88, "asymmetry": 0.0, "isotope": "45Sc", "quadrupole_coupling_size_MHz": 4.66, "highest_NQR_line_MHz": 0.998}, "Hf": {"Vzz_1e21_V_per_m2": -2.45, "asymmetry": 0.0, "isotope": "177Hf", "quadrupole_coupling_size_MHz": 200, "highest_NQR_line_MHz": 42.8}, "Ir1": {"Vzz_1e21_V_per_m2": -5.64, "asymmetry": 0.0, "Vzz_axis": "along c", "isotope": "191Ir", "quadrupole_coupling_size_MHz": 111, "highest_NQR_line_MHz": 55.7}, "Ir2": {"Vzz_1e21_V_per_m2": 7.67, "asymmetry": 0.0, "Vzz_axis": "along c", "isotope": "191Ir", "quadrupole_coupling_size_MHz": 151, "highest_NQR_line_MHz": 75.7}}}, "structure": {"cell": {"a": 3.109, "c": 10.623}, "sites": [["Sc", "1a", 0, 0, 0], ["Hf", "2g", 0, 0, 0.3296], ["Ir", "1d", 0.5, 0.5, 0.5], ["Ir", "2h", 0.5, 0.5, 0.1676]], "relaxed_in": "r²SCAN", "starting_structure": "a calculated one from the Alexandria database"}, "ground_state": {"method": "r²SCAN", "program": "dft", "energy_above_hull_meV_per_atom": 54, "magnetic_order": "none"}, "notes_on_the_results": {"notes": ["By Löwdin's projections in the DFT code, Ir1's d orbitals hold 7.99 electrons, and dxy + dx²−y² − (dxz + dyz)/2 − dz² is −0.12, with z along the axis of Vzz; Ir2's d orbitals hold 8.05 electrons, and dxy + dx²−y² − (dxz + dyz)/2 − dz² is −0.11, with z along the axis of Vzz. These counts move charge from anions to cations, so they compare only between sites with like neighbours, and to about 0.03 electron. A positive imbalance makes Vzz more positive, but uneven p orbitals, which aren't counted, often outweigh it.", "The gradient at Ir1 and Ir2 is less sure than the known error says.", "At Sc and Hf, a coarser mesh of k-points may change the gradient by up to a quarter, or by 0.04 × 10²¹ V/m² where it is small."]}, "run_times": {"this_property": ["r²SCAN single point with electric field gradients (6 atoms, 3,920 k-points): 2.1 min on 4 vCPUs (Intel Xeon).", "r²SCAN single point with electric field gradients on a coarser k-mesh as a check (6 atoms, 1,800 k-points): 26 s on 4 vCPUs (Intel Xeon).", "r²SCAN single point (6 atoms, 864 k-points): 27 s on 4 vCPUs (Intel Xeon).", "Together these used 12 vCPU-minutes."]}}